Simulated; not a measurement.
{"material": "amorphous Si₂Ta₂O₉ on Ge", "family": "amorphous insulators on silicon, germanium and other cubic channels", "design": {"channel": "Ge", "host": "Si", "guest": "Ta", "share": 0.5, "nitrogen": 0}, "what": "band alignment of amorphous Si₂Ta₂O₉ and Ge(001), as the mean of 10 stacks", "method": "A stack is periodic, with two abrupt interfaces on Ge(001), and has no native oxide, interlayer, hydrogen or fixed charge. The insulator has just enough extra anions to take the electrons of the faces' cut bonds. The insulator was melted and quenched between the faces by the learned potential PET-MAD, with every mass set to 25 u, under restraints that keep the channel whole, its back bonds free of anions, the anions apart and the film unpolarised. Then r²SCAN relaxed it for up to about eight steps at one k-point, with the channel's inner planes held, and lined up the two sides by the potentials at their atoms. The insulator's edges are medians over 6 cells of the glass alone, which PET-MAD quenched and r²SCAN relaxed. They are from PBE0 with 1/ε∞ of exact exchange, in one snapshot of PET-MAD's zero-point and 300 K vibrations. The channel's edges are HSE06's at r²SCAN's lattice, with the valence edge raised as spin–orbit coupling raises r²SCAN's. The code is our DFT code, but for the channel's lattice and spin–orbit shift and the glass's ε∞, which are VASP's. The optical permittivity is from r²SCAN in VASP.", "check_against_measurements": {"summary": "This method failed its check, against internal photoemission from one group on 12 channels and photoemission from seven groups on silicon. Between channels, a change in the insulator's conduction edge over the channel's valence edge was 0.68 eV off (root mean square), where 0.5 was allowed and predicting no change gives 0.70. A change of insulator was 0.69 eV off for electrons, against 0.64, and 0.87 for holes, against 0.92. Without silica, both were about twice as far off as predicting no change. Against internal photoemission, the conduction edges of insulators other than silica lay 0.5 eV too low on silicon, on average, and 0.5 eV too high on germanium. Barriers for holes were 0.7 eV too high on average, and Al₂O₃'s and HfO₂'s on silicon 0.9 to 2.3 eV too high. Nine of the alloy channels weren't compared, SiGe among them. The channel's gap, which the barrier for electrons subtracts, is unchecked, as are the density, the permittivity and the bonds.", "properties": {}}, "caveats": ["The potential feels no long-range field, and it sets where the ions near the interface end up, and so the interface's dipole. Melting eight pairs again in r²SCAN moved their mean barriers by up to 0.7 eV, and the standard errors leave that out.", "A stack has a gap if r²SCAN gives it over 0.3 eV at its one k-point. The others are averaged in, and the mean is unsound if they are the majority.", "By our own rule, a cell is partly crystallised if its cations' strongest Bragg peak is over half a perfect crystal's. Glassy ones have 0.15 to 0.4 of it, and some lie between.", "The hybrid's gaps of these glasses can miss those of real films by about 2 eV either way. Silica's is 9.9 eV against a measured 8.9 (Afanas'ev and Stesmans, 2000)."], "percent_of_stacks_with_a_gap": 100.0, "channel_gap_ev": 0.618, "values": {"electron_barrier_ev": 1.93, "hole_barrier_ev": 4.209, "insulator_gap_ev": 6.757, "density_g_cm3": 4.57, "optical_permittivity": 2.94}, "standard_errors_of_sampling": {"electron_barrier_ev": 0.135, "hole_barrier_ev": 0.147, "insulator_gap_ev": 0.165, "density_g_cm3": 0.097, "optical_permittivity": 0.047}, "standard_deviation_between_stacks_ev": 0.285, "with_the_glass_edges_from": {"r2scan": {"electron_barrier_ev": 0.947, "hole_barrier_ev": 2.669}, "hse06": {"electron_barrier_ev": 1.31, "hole_barrier_ev": 3.426}, "dielectric_dependent_pbe0_at_rest": {"electron_barrier_ev": 1.97, "hole_barrier_ev": 4.444}}, "partly_crystallised_but_counted_with_the_rest": {"stacks": "0 of 10", "cells_of_the_glass": "0 of 6"}, "definitions": "The barrier for holes is the channel's valence edge less the insulator's, and that for electrons is the insulator's conduction edge less the channel's. By our own rule, the glass's valence edge passes over one filled level for every 20 anions, which in oxides usually puts it 0.2 to 0.7 eV under the highest, and with nitrogen can put it further. Its conduction edge passes over up to as many empty levels that are spread over fewer than ten atoms.", "run_times": ["r²SCAN and HSE06 on the channel's crystal in our DFT code (8 atoms): 44 s on 16 vCPUs (Intel Xeon).", "melt, quench and vibrations of the glass with PET-MAD, 6 runs (104 atoms): 1,718 to 2,191 s each on 4 vCPUs (AMD EPYC).", "r²SCAN relaxation of the glass in our DFT code, 6 runs (104 atoms): 182 to 539 s each on 16 vCPUs (AMD EPYC, Intel Xeon).", "levels of the glass in our DFT code, once with HSE06 and twice with dielectric-dependent PBE0, 6 runs (104 atoms): 229 to 577 s each on 16 vCPUs (AMD EPYC, Intel Xeon).", "melt and quench of the insulator on the channel with PET-MAD, 10 runs (234 atoms): 741 to 1,506 s each on 16 vCPUs (AMD EPYC, Intel Xeon).", "r²SCAN relaxation of the stack in our DFT code, 10 runs (234 atoms): 200 to 891 s each on 16 vCPUs (AMD EPYC, Intel Xeon)."]}